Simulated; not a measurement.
{"formula": "CuZnF5", "space_group": "P2_1/c", "property": "magnetic ordering temperature, exchange couplings and magnons", "method": {"name": "r²SCAN fit to collinear orders' energies, with a classical Monte Carlo", "program": "The DFT code and UppASD 6.0.2", "known_error": "Our tests had too few crystals with such spins to give its error."}, "notes": ["The couplings are from the energies of collinear orders, with the relaxed crystal held. 25 runs were made, in cells of up to 56 atoms. The k-meshes have 16 to 40 points.", "The Curie–Weiss temperature is much rougher than an ordering temperature, and can have the wrong sign where couplings compete.", "With the same couplings, quantum spins S would have mean-field and Curie–Weiss temperatures (S + 1)/S times as large as these classical ones.", "The remaining notes are on the crystal's structure and ground state.", "r²SCAN can choose the wrong magnetic order, or give one to a crystal that really has none."], "caution": "Some of these results are doubtful; see the notes after them.", "values": {"neel_temperature_K": null}, "structure": {"cell": {"a": 5.01, "b": 9.583, "c": 7.162, "beta": 110.31}, "sites": [["Cu", "4e", 0.089, 0.2446, 0.4035], ["Zn", "4e", 0.4827, 0.0088, 0.7409], ["F", "4e", 0.1327, 0.5873, 0.2008], ["F", "4e", 0.1133, 0.1935, 0.6612], ["F", "4e", 0.2391, 0.6491, 0.6446], ["F", "4e", 0.3327, 0.1044, 0.01], ["F", "4e", 0.4032, 0.1187, 0.4522]], "relaxed_in": "r²SCAN", "starting_structure": "a calculated one from the Materials Project"}, "ground_state": {"method": "r²SCAN", "program": "dft", "energy_above_hull_meV_per_atom": 42, "magnetic_order": "antiferromagnetic"}, "notes_on_the_results": {"notes": ["This fit gave KCuF₃ five times its measured temperature, so with spins on Cu none of the figures below is given as a value.", "They are fitted to E = −Σ J e·e over pairs of unit vectors, so a positive J favours parallel spins. There are 15 couplings, out to 7.4 Å, which take in those of longer bonds. Of the couplings, 4 are too small to tell from none, and taken as none. The fit has no separate term for 2 bonds within that reach, the shortest at 7.10 Å, so their couplings are either missing or taken in by others. The fit misses the energies by 0.04 meV per spin, where those energies span 92 meV per spin. The spins are Cu 2.0 μB, by the orders' net moments.", "The chief couplings in meV, each with the first atom's number of such neighbours and how their spins lie: Cu–Cu −40.2 (2 at 3.58 Å, opposed), −0.06 (2 at 5.01 Å, parallel), −1.3 (2 at 5.05 Å, opposed), −0.29 (1 at 5.05 Å, opposed), +0.28 (2 at 5.22 Å, parallel), −6.1 (1 at 5.25 Å, opposed), −1.4 (1 at 6.07 Å, opposed), −1.3 (1 at 6.24 Å, opposed), +0.23 (2 at 7.14 Å, parallel), −0.9 (2 at 7.17 Å, parallel), −0.18 (2 at 7.17 Å, parallel).", "All of one atom's couplings add up to: Cu +90.7 meV. In such a sum each counts as positive where it favours this order. In the model, parallel spins lie 92 meV per spin above this order, with the structure held.", "In the model this order is stable against every small turn, so no spiral, canting or other order lies lower.", "In a classical Monte Carlo (UppASD) it orders at 158 K, against 351 K in mean field. The Curie–Weiss temperature is −361 K for these classical spins.", "Magnons, by UppASD's linear spin-wave theory without anisotropy: their band is 90 meV wide, and long waves travel at 45 km/s in the fastest direction and 15 in the slowest.", "The remaining notes are on the crystal's structure and ground state.", "Without a U, the gap in r²SCAN of a compound with moments on an open d shell can be several times too narrow."]}, "run_times": {"this_property": ["r²SCAN single point, 25 runs (spin-polarised): from 11 s (28 atoms, 40 k-points) to 40 s (56 atoms, 20 k-points) on 16 vCPUs, summing to 10 min.", "UppASD, classical Heisenberg Monte Carlo temperature scan with the model's ground state and spin waves (4 spins and 36 couplings per cell, supercells of some thousands of spins): 23 s on 16 vCPUs (AMD EPYC).", "Together these used 2.8 vCPU-hours."]}}